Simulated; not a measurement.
{"formula": "Bi5Al3Br12", "space_group": "R-3c", "property": "band gap", "method": {"name": "HSE06, without phonons or spin–orbit coupling, but for the values that name the coupling", "program": "dft", "known_error": "In our tests on 56 compounds of Tl, Pb or Bi, HSE06 without spin–orbit coupling missed the measured gap by 0.5 eV on average, and was usually too wide."}, "notes": ["HSE06's band edges were sought on its k-mesh, at points where the ground state's bands lie at or near their edges, and where its own levels pointed to a narrower gap. So a place that symmetry doesn't fix is usually taken from those bands, and is only rough.", "The change that spin–orbit coupling makes to the gap is from HSE06 made self-consistent with it.", "HSE06's band edges weren't searched for again with the coupling, so its gap with that may really be narrower.", "In our tests on 16 gaps under 4 eV, HSE06 with the coupling was 0.2 eV narrower than measured on average, and it can be 1 eV narrower in an ionic crystal.", "Coordinates of k are in the reciprocal axes of the conventional cell."], "caution": "The crystal's structure or ground state is in some doubt; see the notes after the results.", "values": {"band_gap_eV": 2.19, "gap_type": "indirect, but nearly direct", "valence_top_at": "near k = (0.3, 0, 0)", "conduction_bottom_at": "zone-boundary point k = (0, 0.5, 1)", "least_direct_gap_eV": 2.21, "least_direct_gap_at": "zone-boundary point k = (0, 0.5, 1)", "band_gap_with_spin_orbit_eV": 1.83, "gap_type_with_spin_orbit": "direct, or nearly so", "least_direct_gap_with_spin_orbit_eV": 1.83}, "structure": {"cell": {"a": 12.253, "c": 30.923}, "sites": [["Bi", "12c", 0, 0, 0.173], ["Bi", "18e", 0.1536, 0, 0.25], ["Al", "18e", 0.5204, 0, 0.25], ["Br", "36f", 0.0097, 0.4178, 0.189], ["Br", "36f", 0.0541, 0.2153, 0.4066]], "relaxed_in": "r²SCAN+rVV10", "starting_structure": "a calculated one from the Materials Project"}, "ground_state": {"method": "r²SCAN+rVV10", "program": "dft", "energy_above_hull_meV_per_atom": 14, "band_gap_eV": 1.83, "band_gap_with_spin_orbit_eV": 1.47, "magnetic_order": "none"}, "notes_on_the_results": {"notes": ["At their nearest, the two edges' k-points lie 0.24 Å⁻¹ apart.", "The remaining notes are on the crystal's structure and ground state.", "The ground state's band edges weren't searched for again with spin–orbit coupling, so its gap with that may be too wide."]}, "run_times": {"this_property": ["HSE06 single point with band energies, 2 runs (40 atoms, 4 k-points): 27 s (bands at 1 k-point) and 47 s (bands at 3 k-points) on 32 vCPUs (AMD EPYC).", "HSE06+SOC single point with band energies (40 atoms, 4 k-points, bands at 1 k-point): 2.3 min on 32 vCPUs (AMD EPYC).", "Together these used 1.9 vCPU-hours."]}}